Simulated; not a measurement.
{"formula": "Sm3OsO7", "space_group": "Cmcm", "property": "infrared spectrum", "method": {"name": "r²SCAN, from the harmonic vibrations at Γ and the Born charges, with those charges from Berry phases, and with the electronic permittivity in PBEsol+U (U = 2.5 eV on Os)", "program": "our DFT code", "known_error": "In our tests of r²SCAN on 200 measured infrared and Raman lines of 41 crystals, half of the frequencies were within 1.6% and nine in ten within 7%, soft ones worst, but no intensity was compared with a measurement; none of those tests used our PAW files with 4f in the core or was on a magnet."}, "notes": ["By symmetry, the optical modes are 8Ag + 8B1g + 5B2g + 6B3g, seen in Raman spectra alone; 9B1u + 11B2u + 9B3u, seen in infrared spectra alone; and 7Au, seen in neither.", "Only a few kinds of bond are examined in naming a mode's motion, so it may also stretch others.", "The magnetic order has less symmetry than the atoms, and the modes are averaged over its domains, so any splitting that it causes is left out.", "The lines are at their harmonic, transverse frequencies, and a negative one is imaginary. Stability away from Γ wasn't calculated. Intensities are areas, averaged over directions and for a mole of the formula as it's written. A relative one has the largest as 100, and is null where symmetry forbids the line. Brackets give the direction of the field that is absorbed. Only the main shares of the kinetic energy are given.", "The values leave out spin–orbit coupling.", "The remaining notes are on the crystal's structure and ground state.", "Sm is calculated as trivalent, with its 4f electrons held in the core, so their moment and levels are left out. Its PAW file is pslibrary's, regenerated with an added f projector that was set by agreement with VASP.", "Sm's empty 4f level may really lie below the conduction band, and narrow the gap.", "With spin–orbit coupling a gap in r²SCAN is usually too narrow, so it needn't be nearer the real one than the gap without.", "The ground state's values with spin–orbit coupling are our DFT code's without it, plus the changes that VASP finds in r²SCAN, since our DFT code can't add it with our PAW files that hold 4f electrons in the core.", "The magnetic orders were compared without spin–orbit coupling, which is strong on Os, and can change which is lowest.", "r²SCAN can choose the wrong magnetic order, or give one to a crystal that really has none."], "caution": "Some of these results are doubtful; see the notes after them.", "structure": {"cell": {"a": 10.755, "b": 7.398, "c": 7.473}, "sites": [["Sm", "4a", 0, 0, 0], ["Sm", "8g", 0.2252, 0.3, 0.25], ["Os", "4b", 0, 0.5, 0], ["O", "4c", 0, 0.424, 0.25], ["O", "8g", 0.1321, 0.0251, 0.25], ["O", "16h", 0.126, 0.3114, 0.5367]], "relaxed_in": "r²SCAN", "starting_structure": "a measured one from the Crystallography Open Database"}, "values": {"infrared_active_lines": 29, "strongest_line_cm-1": null, "as_calculated_for_the_unstable_structure": {"strongest_line_cm-1": 270, "its_intensity_km_per_mol": 1792, "total_intensity_km_per_mol": 12496, "highest_polar_longitudinal_frequency_cm-1": 727, "lines": [{"frequency_cm-1": -39, "symmetry": "B1u (∥ c)", "relative_intensity": 0, "raman_active": false, "kinetic_energy": "Sm 95%"}, {"frequency_cm-1": -32, "symmetry": "B2u (∥ b)", "relative_intensity": 18, "raman_active": false, "kinetic_energy": "Sm 81%"}, {"frequency_cm-1": 83, "symmetry": "Au", "relative_intensity": null, "raman_active": false, "kinetic_energy": "Sm 86%"}, {"frequency_cm-1": 85, "symmetry": "B3u (∥ a)", "relative_intensity": 0, "raman_active": false, "kinetic_energy": "Sm 67%, Os 24%"}, {"frequency_cm-1": 93, "symmetry": "Ag", "relative_intensity": null, "raman_active": true, "kinetic_energy": "Sm 96%"}, {"frequency_cm-1": 101, "symmetry": "Au", "relative_intensity": null, "raman_active": false, "kinetic_energy": "Sm 87%"}, {"frequency_cm-1": 106, "symmetry": "B1u (∥ c)", "relative_intensity": 0, "raman_active": false, "kinetic_energy": "Sm 72%, Os 21%"}, {"frequency_cm-1": 116, "symmetry": "B2g", "relative_intensity": null, "raman_active": true, "kinetic_energy": "O 62%, Sm 38%"}, {"frequency_cm-1": 117, "symmetry": "B2u (∥ b)", "relative_intensity": 20, "raman_active": false, "kinetic_energy": "Sm 86%"}, {"frequency_cm-1": 125, "symmetry": "B1u (∥ c)", "relative_intensity": 0, "raman_active": false, "kinetic_energy": "Os 63%, O 25%"}, {"frequency_cm-1": 126, "symmetry": "B1g", "relative_intensity": null, "raman_active": true, "kinetic_energy": "Sm 91%"}, {"frequency_cm-1": 132, "symmetry": "Ag", "relative_intensity": null, "raman_active": true, "kinetic_energy": "Sm 96%"}, {"frequency_cm-1": 133, "symmetry": "B2u (∥ b)", "relative_intensity": 6, "raman_active": false, "kinetic_energy": "Sm 55%, Os 34%"}, {"frequency_cm-1": 135, "symmetry": "B1u (∥ c)", "relative_intensity": 4, "raman_active": false, "kinetic_energy": "Os 47%, Sm 47%"}, {"frequency_cm-1": 140, "symmetry": "B1g", "relative_intensity": null, "raman_active": true, "kinetic_energy": "O 75%, Sm 25%"}, {"frequency_cm-1": 155, "symmetry": "Au", "relative_intensity": null, "raman_active": false, "kinetic_energy": "Os 62%, O 23%, Sm 15%"}, {"frequency_cm-1": 167, "symmetry": "B3u (∥ a)", "relative_intensity": 25, "raman_active": false, "kinetic_energy": "Sm 64%, O 26%"}, {"frequency_cm-1": 173, "symmetry": "B2g", "relative_intensity": null, "raman_active": true, "kinetic_energy": "Sm 61%, O 39%"}, {"frequency_cm-1": 175, "symmetry": "B3g", "relative_intensity": null, "raman_active": true, "kinetic_energy": "Sm 95%"}, {"frequency_cm-1": 191, "symmetry": "B2u (∥ b)", "relative_intensity": 0, "raman_active": false, "kinetic_energy": "Sm 92%"}, {"frequency_cm-1": 193, "symmetry": "B1g", "relative_intensity": null, "raman_active": true, "kinetic_energy": "Sm 75%, O 25%"}, {"frequency_cm-1": 195, "symmetry": "B3u (∥ a)", "relative_intensity": 2, "raman_active": false, "kinetic_energy": "Sm 65%, O 21%"}, {"frequency_cm-1": 224, "symmetry": "Au", "relative_intensity": null, "raman_active": false, "kinetic_energy": "O 80%"}, {"frequency_cm-1": 226, "symmetry": "B2u (∥ b)", "relative_intensity": 2, "raman_active": false, "kinetic_energy": "Os 87%"}, {"frequency_cm-1": 243, "symmetry": "Ag", "relative_intensity": null, "raman_active": true, "kinetic_energy": "O 98%"}, {"frequency_cm-1": 246, "symmetry": "B1g", "relative_intensity": null, "raman_active": true, "kinetic_energy": "O 100%"}, {"frequency_cm-1": 270, "symmetry": "B1u (∥ c)", "relative_intensity": 100, "raman_active": false, "kinetic_energy": "O 81%"}, {"frequency_cm-1": 292, "symmetry": "B2u (∥ b)", "relative_intensity": 12, "raman_active": false, "kinetic_energy": "O 87%"}, {"frequency_cm-1": 297, "symmetry": "B3u (∥ a)", "relative_intensity": 51, "raman_active": false, "kinetic_energy": "O 62%, Sm 35%"}, {"frequency_cm-1": 309, "symmetry": "B3g", "relative_intensity": null, "raman_active": true, "kinetic_energy": "O 98%"}, {"frequency_cm-1": 316, "symmetry": "B3u (∥ a)", "relative_intensity": 24, "raman_active": false, "kinetic_energy": "O 95%"}, {"frequency_cm-1": 323, "symmetry": "B1u (∥ c)", "relative_intensity": 1, "raman_active": false, "kinetic_energy": "O 80%, Os 17%"}, {"frequency_cm-1": 334, "symmetry": "B2g", "relative_intensity": null, "raman_active": true, "kinetic_energy": "O 99%"}, {"frequency_cm-1": 341, "symmetry": "Au", "relative_intensity": null, "raman_active": false, "kinetic_energy": "O 91%"}, {"frequency_cm-1": 353, "symmetry": "B2u (∥ b)", "relative_intensity": 71, "raman_active": false, "kinetic_energy": "O 68%, Os 23%"}, {"frequency_cm-1": 353, "symmetry": "Ag", "relative_intensity": null, "raman_active": true, "kinetic_energy": "O 100%"}, {"frequency_cm-1": 358, "symmetry": "B1g", "relative_intensity": null, "raman_active": true, "kinetic_energy": "O 91%"}, {"frequency_cm-1": 361, "symmetry": "Au", "relative_intensity": null, "raman_active": false, "kinetic_energy": "O 97%"}, {"frequency_cm-1": 368, "symmetry": "B3u (∥ a)", "relative_intensity": 41, "raman_active": false, "kinetic_energy": "O 85%"}, {"frequency_cm-1": 374, "symmetry": "B3u (∥ a)", "relative_intensity": 12, "raman_active": false, "kinetic_energy": "O 97%"}, {"frequency_cm-1": 379, "symmetry": "B3g", "relative_intensity": null, "raman_active": true, "kinetic_energy": "O 99%"}, {"frequency_cm-1": 380, "symmetry": "B1u (∥ c)", "relative_intensity": 44, "raman_active": false, "kinetic_energy": "O 93%"}, {"frequency_cm-1": 390, "symmetry": "B2g", "relative_intensity": null, "raman_active": true, "kinetic_energy": "O 100%"}, {"frequency_cm-1": 394, "symmetry": "Ag", "relative_intensity": null, "raman_active": true, "kinetic_energy": "O 97%"}, {"frequency_cm-1": 415, "symmetry": "B1g", "relative_intensity": null, "raman_active": true, "kinetic_energy": "O 100%"}, {"frequency_cm-1": 433, "symmetry": "B2u (∥ b)", "relative_intensity": 34, "raman_active": false, "kinetic_energy": "O 98%"}, {"frequency_cm-1": 446, "symmetry": "B2u (∥ b)", "relative_intensity": 24, "raman_active": false, "kinetic_energy": "O 96%"}, {"frequency_cm-1": 466, "symmetry": "B3g", "relative_intensity": null, "raman_active": true, "kinetic_energy": "O 99%"}, {"frequency_cm-1": 468, "symmetry": "Ag", "relative_intensity": null, "raman_active": true, "kinetic_energy": "O 98%"}, {"frequency_cm-1": 489, "symmetry": "B2u (∥ b)", "relative_intensity": 0, "raman_active": false, "kinetic_energy": "O 96%"}, {"frequency_cm-1": 499, "symmetry": "B3u (∥ a)", "relative_intensity": 41, "raman_active": false, "kinetic_energy": "O 93%", "motion": "stretches Os–O"}, {"frequency_cm-1": 512, "symmetry": "B1g", "relative_intensity": null, "raman_active": true, "kinetic_energy": "O 100%"}, {"frequency_cm-1": 514, "symmetry": "Au", "relative_intensity": null, "raman_active": false, "kinetic_energy": "O 92%", "motion": "stretches Os–O"}, {"frequency_cm-1": 514, "symmetry": "B1u (∥ c)", "relative_intensity": 25, "raman_active": false, "kinetic_energy": "O 91%", "motion": "stretches Os–O"}, {"frequency_cm-1": 546, "symmetry": "Ag", "relative_intensity": null, "raman_active": true, "kinetic_energy": "O 100%"}, {"frequency_cm-1": 572, "symmetry": "B2u (∥ b)", "relative_intensity": 39, "raman_active": false, "kinetic_energy": "O 94%", "motion": "stretches Os–O"}, {"frequency_cm-1": 577, "symmetry": "B3u (∥ a)", "relative_intensity": 32, "raman_active": false, "kinetic_energy": "O 98%"}, {"frequency_cm-1": 605, "symmetry": "B2g", "relative_intensity": null, "raman_active": true, "kinetic_energy": "O 100%", "motion": "stretches Os–O"}, {"frequency_cm-1": 647, "symmetry": "B1u (∥ c)", "relative_intensity": 68, "raman_active": false, "kinetic_energy": "O 97%", "motion": "stretches Os–O"}, {"frequency_cm-1": 653, "symmetry": "B3g", "relative_intensity": null, "raman_active": true, "kinetic_energy": "O 100%", "motion": "stretches Os–O"}, {"frequency_cm-1": 659, "symmetry": "B1g", "relative_intensity": null, "raman_active": true, "kinetic_energy": "O 100%", "motion": "stretches Os–O"}, {"frequency_cm-1": 713, "symmetry": "Ag", "relative_intensity": null, "raman_active": true, "kinetic_energy": "O 100%", "motion": "stretches Os–O"}, {"frequency_cm-1": 822, "symmetry": "B3g", "relative_intensity": null, "raman_active": true, "kinetic_energy": "O 100%", "motion": "stretches Os–O"}]}}, "ground_state": {"method": "r²SCAN", "program": "our DFT code", "energy_above_hull_meV_per_atom": 5, "magnetic_order_without_4f_moments": "antiferromagnetic"}, "notes_on_the_results": {"notes": ["HSE06 gave no electronic permittivity. One of its runs stopped before its end. So PBEsol stood in for HSE06, with a U of 2.5 eV on Os. In our tests PBEsol+U's value was 8 to 34% above HSE06's in seven magnets, and 81% in one with a narrow gap, so it doesn't compare well with another crystal's in HSE06.", "No line or strength counts as a value, since the structure is unstable.", "The Born charges, as means over directions and each element's atoms, are 4.21 for Sm, 6.19 for Os and −2.69 for O. A line's dipole needn't follow from the mean Born charges, since their principal values run from −5.54 to −1.38 for O.", "An imaginary frequency means that in r²SCAN the crystal would distort along that vibration. Moving the atoms along the vibration at 39i cm⁻¹ would lower the space group to Cmc2_1.", "The remaining notes are on the crystal's structure and ground state.", "The crystal lies 5 meV per atom above another structure of this formula, in space group Pna2_1.", "The ground state's band edges weren't searched for again with spin–orbit coupling, so its gap with that may be too wide.", "Without a U, the gap in r²SCAN of a compound with moments on an open d shell can be several times too narrow."]}, "run_times": {"this_property": ["Our DFT code, r²SCAN finite-difference Γ-point phonons with their ground state, 2 runs (44 atoms, spin-polarised): 93 min (48 k-points) and 5.4 h (168 k-points) on 16 vCPUs (AMD EPYC).", "Our DFT code, r²SCAN single point with Berry-phase polarisation, 39 runs (44 atoms, 90 k-points, spin-polarised): 71 s to 4.5 min each on 16 vCPUs, summing to 1.7 h.", "Our DFT code, HSE06 single point (44 atoms, 18 k-points, spin-polarised): 19 min on 16 vCPUs (Intel Xeon).", "Our DFT code, HSE06 DFPT permittivity and Born charges with their ground state, unfinished (44 atoms, 18 k-points, spin-polarised): 15 h on 32 vCPUs (Intel Xeon).", "Our DFT code, PBEsol+U single point, 2 runs (44 atoms, spin-polarised): 24 s (16 k-points) and 94 s (75 k-points) on 16 vCPUs.", "Our DFT code, PBEsol+U single point with band energies, 2 runs (44 atoms, 75 k-points, spin-polarised): 64 s (bands at 26 k-points) and 1.7 min (bands at 55 k-points) on 16 vCPUs (Intel Xeon).", "Our DFT code, PBEsol+U DFPT permittivity and Born charges with their ground state (44 atoms, 48 k-points, 288-point k-mesh for the field's response in a reduced basis, spin-polarised): 22 min on 32 vCPUs (Intel Xeon).", "Together these used 637 vCPU-hours."]}}